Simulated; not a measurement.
{"formula": "Cs2SnAs2Se9", "space_group": "P2_1", "property": "orbital make-up of the electronic states", "method": {"name": "r²SCAN+rVV10, with Löwdin's projections of the states", "program": "our DFT code", "known_error": "In our tests on 61 crystals, our DFT code and VASP agreed within 0.05 eV on a centre and 1 point on a share nine times in ten, but another choice of orbitals often changes a share by 10 to 60% of itself, and typically moves a centre by 0.1 eV, or by 0.3 for an early metal's d and 0.7 for a metal's p."}, "notes": ["Our DFT code projects the states on free atoms' orbitals, made orthogonal by Löwdin's method, and our own script averages over energy, so counts and shares are approximate.", "A shell's centre is the mean energy of the middle 80% of its filled states, over all its element's atoms, and its marks are the means around their 10% and 90% points. Its count includes its share of the bonds, so a formally empty shell has one too.", "Energies are from the valence-band top, and states are counted down to −17 eV. A shell may have gaps between its marks, so its centre is a mean and needn't be a level. Weight in a distant band can pull a mark far out, and the centre too.", "The shares of the highest filled and the lowest empty state are means over any states that are degenerate with them. Those within 0.3 eV can differ, since a flatter band nearby can outweigh that state.", "The rest of the states lies in shells that aren't named, such as most elements' outer s, or in no orbital, as between the atoms. Most metals' empty p shells aren't projected on, so their neighbours' counts and shares take in part of that weight.", "The empty d shell of Cs isn't projected on, so the other atoms' shares take in part of that weight.", "These states are calculated without spin–orbit coupling, which would split Cs 5p, Se 4p and Sn 5p."], "caution": "The crystal's structure or ground state is in some doubt; see the notes after the results.", "values": {"filled_shells": {"Cs 5p": {"electrons_per_atom": 6.0, "centre_eV": -8.16, "lower_mark_eV": -8.3, "upper_mark_eV": -7.9}, "Sn 5s": {"electrons_per_atom": 1.3, "centre_eV": -7.7, "lower_mark_eV": -13.1, "upper_mark_eV": -4.0}, "Sn 5p": {"electrons_per_atom": 2.1, "centre_eV": null, "lower_mark_eV": null, "upper_mark_eV": -1.8}, "As 4s": {"electrons_per_atom": 1.8, "centre_eV": -10.86, "lower_mark_eV": -15.2, "upper_mark_eV": -4.5}, "As 4p": {"electrons_per_atom": 2.9, "centre_eV": null, "lower_mark_eV": null, "upper_mark_eV": -1.6}, "Se 4p": {"electrons_per_atom": 4.4, "centre_eV": -2.62, "lower_mark_eV": -6.2, "upper_mark_eV": -0.6}}, "shares_within_0.3_eV_of_the_valence_band_top_percent": {"Se 4p": 95, "As 4p": 1, "the rest": 3}, "shares_within_0.3_eV_of_the_conduction_band_bottom_percent": {"Se 4p": 59, "Sn 5s": 19, "As 4p": 9, "As 4s": 2, "Sn 5p": 1, "the rest": 9}, "shares_of_the_highest_filled_state_percent": {"Se 4p": 95, "As 4p": 1, "Sn 5s": 1, "the rest": 3}, "shares_of_the_lowest_empty_state_percent": {"Se 4p": 56, "Sn 5s": 19, "As 4p": 11, "As 4s": 2, "the rest": 12}}, "structure": {"cell": {"a": 7.137, "b": 17.52, "c": 7.746, "beta": 116.39}, "sites": [["Cs", "2a", 0.0801, 0, 0.0065], ["Cs", "2a", 0.2993, 0.2326, 0.737], ["Sn", "2a", 0.3272, 0.6289, 0.6211], ["As", "2a", 0.1816, 0.4377, 0.5572], ["As", "2a", 0.373, 0.8478, 0.6673], ["Se", "2a", 0.0402, 0.0429, 0.5002], ["Se", "2a", 0.1932, 0.6912, 0.2654], ["Se", "2a", 0.2014, 0.7513, 0.7494], ["Se", "2a", 0.2652, 0.8224, 0.3267], ["Se", "2a", 0.2676, 0.3033, 0.1698], ["Se", "2a", 0.2787, 0.1772, 0.2792], ["Se", "2a", 0.3779, 0.4403, 0.916], ["Se", "2a", 0.4038, 0.5711, 0.974], ["Se", "2a", 0.4373, 0.5005, 0.4902]], "relaxed_in": "r²SCAN+rVV10", "starting_structure": "a measured one from the Crystallography Open Database"}, "ground_state": {"method": "r²SCAN+rVV10", "program": "our DFT code", "energy_above_hull_meV_per_atom": 0, "magnetic_order": "none"}, "notes_on_the_results": {"notes": ["Part of Sn 5p lies far down, among the s bands, which pull its lower mark down to −13.7 eV, and can pull its centre too, which comes out at −5.36 eV, so neither is given as a value.", "Part of As 4p lies far down, among the s bands, which pull its lower mark down to −11.0 eV, and can pull its centre too, which comes out at −4.12 eV, so neither is given as a value.", "The highest energy at which Cs 5p holds most of the states is −7.98 eV, and the next band begins 0.60 eV above that.", "The remaining notes are on the crystal's structure and ground state.", "At its size, the gap in r²SCAN+rVV10 is typically 20 to 40% too narrow, by our tests, and can be under half the real one."]}, "run_times": {"this_property": ["Our DFT code, r²SCAN+rVV10 single point with density of states (28 atoms, 75 k-points, 288-point k-mesh for the density of states): 7.8 min on 16 vCPUs (AMD EPYC)."]}}